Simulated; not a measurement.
{"formula": "AsTeCl", "space_group": "P3m1", "property": "relaxed structure and formation energy", "method": {"name": "r²SCAN+rVV10", "program": "dft", "known_error": "On layered crystals in our tests, it missed measured formation enthalpies by 0.08 eV per atom and volumes by 1.9% on average. Its competing phases and elements may have used any of our builds. Put on one zero, their energies agreed within 0.13 meV per atom in nine of ten, but about one magnetic run in fifty ended in another state."}, "notes": ["A learned potential took the relaxation's first steps, and DFT finished it. No distortion of lower symmetry was looked for, except any that an order of spins or orbitals brings, so the crystal may be unstable against one.", "The values with spin–orbit coupling rest on a further run, with no atom moved. All the others leave it out.", "The hull is built from a list of measured and predicted phases of these elements, in the same method. Most of those were relaxed by a learned potential and then loosely by DFT, which in a few left the potential's cell as it was.", "The gap in r²SCAN+rVV10 is typically 20 to 30% too narrow, by our tests.", "With spin–orbit coupling a gap in r²SCAN+rVV10 is usually too narrow, so it needn't be nearer the real one than the gap without."], "structure": {"cell": {"a": 3.892, "c": 6.114}, "sites": [["As", "1a", 0, 0, 0], ["Te", "1b", "1/3", "2/3", 0.2601], ["Cl", "1c", "2/3", "1/3", 0.7294]], "relaxed_in": "r²SCAN+rVV10", "before_relaxation": {"source": "a calculated one from the Alexandria database", "space_group": "P3m1", "cell": {"a": 3.936, "c": 6.527}, "sites": [["As", "1a", 0, 0, 0], ["Te", "1b", "1/3", "2/3", 0.247], ["Cl", "1c", "2/3", "1/3", 0.7544]]}}, "values": {"formation_energy_eV_per_atom": -0.409, "energy_above_hull_meV_per_atom": 0, "cohesive_energy_eV_per_atom": 2.7, "band_gap_eV": 1.29, "gap_is_direct": false, "least_direct_gap_eV": 1.31, "density_g_per_cm3": 4.93, "volume_Å3_per_atom": 26.74, "magnetic_order": "none", "formation_energy_with_spin_orbit_eV_per_atom": -0.405, "band_gap_with_spin_orbit_eV": 1.11, "least_direct_gap_with_spin_orbit_eV": 1.19, "dimensions_of_bonding": 2, "is_polar": true, "nearest_neighbours_Å": {"As–Te": 2.75, "As–Cl": 2.79}, "neighbours": {"As": "3 Te at 2.75 Å and 3 Cl at 2.79 Å", "Te": "3 As at 2.75 Å", "Cl": "3 As at 2.79 Å"}, "lowest_mixture_of_other_formulas": [{"formula": "As2Te3", "space_group": "C2/m", "share_of_atoms": 0.556, "formation_energy_eV_per_atom": -0.007, "structure_is_from": "the Materials Project"}, {"formula": "AsCl3", "space_group": "P2_12_12_1", "share_of_atoms": 0.444, "formation_energy_eV_per_atom": -0.905, "structure_is_from": "the Materials Project"}], "energy_above_that_mixture_meV_per_atom": -2}, "notes_on_the_results": {"notes": ["Through its 3 As, Te shares corners with 6 Te (Te–As–Te 90°). That count leaves out Cl.", "The strongest bonds, judged by their lengths, form layers, and the shortest contact between those is Te–Cl at 3.64 Å.", "The formation energy is relative to grey As, trigonal Te and Cl₂ molecules.", "Another structure of this formula, one built by analogy with a form of BiTeCl, in space group P6_3mc, lies 1 meV per atom above the crystal, which counts as a tie, and has nearly the same volume.", "No moments survive from a start with parallel spins.", "The band gap is indirect, from a point near k = (0.03, 0.03, 0.5) to A. At their nearest, the two edges' k-points lie 0.08 Å⁻¹ apart. The least direct gap lies at A. Here k is in the reciprocal axes of the conventional cell."]}, "run_times": {"relaxation_and_ground_state": ["The learned potential PET-MAD, first guess at the structure, which DFT may not use (3 atoms): 12 s on 4 vCPUs (AMD EPYC).", "r²SCAN+rVV10 single point, 2 runs (3 atoms): 5 s (100 k-points) and 9 s (144 k-points, spin-polarised) on 4 vCPUs.", "r²SCAN+rVV10 relaxation, 2 runs (3 atoms): 10 s (144 k-points, 7 steps) and 16 s (576 k-points, 6 steps) on 4 vCPUs (AMD EPYC).", "r²SCAN+rVV10 single point with band energies, 3 runs (3 atoms, 144 k-points): from 6 s (bands at 11 k-points) to 10 s (bands at 99 k-points) on 4 vCPUs (AMD EPYC), summing to 23 s.", "r²SCAN+rVV10+SOC single point with band energies (3 atoms, 100 k-points, bands at 11 k-points): 9 s on 4 vCPUs (AMD EPYC).", "r²SCAN+rVV10+SOC single point with band energies (3 atoms, 100 k-points, with a search for the band edges over many further k-points): 4 s on 16 vCPUs (AMD EPYC).", "Together these used 6.7 vCPU-minutes."]}}